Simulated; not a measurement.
{"material": "amorphous Hf₀.₆Ti₀.₄O₁.₄₅N₀.₃₆ on monolayer MoS₂", "family": "amorphous insulators on monolayer channels", "design": {"channel": "MoS2", "host": "Hf", "guest": "Ti", "share": 0.4, "nitrogen": 0.2}, "what": "one periodic stack of amorphous Hf₀.₆Ti₀.₄O₁.₄₅N₀.₃₆ and monolayer MoS₂, with two interfaces", "formula": "Hf24Mo12Ti16H8N16O60S24", "method": "A stack is periodic, with one perfect trigonal prismatic sheet of 12 formula units between the two faces of a film of the insulator. The film was melted and quenched alone by the learned potential PET-MAD, with every mass set to 25 u, and four hydrogens on each face, which extra anions balance (two H₂O in an oxide). Restraints kept it within 21 Å, the anions apart, and each hydrogen on an anion near its face. That potential, with D3's dispersion, laid the sheet on the film and set the stack's height. Then r²SCAN+rVV10 relaxed its atoms for up to about eight steps at Γ, and r²SCAN at one other k-point lined up the sheet and the film's middle by the potentials at their atoms. The insulator's edges are medians over 6 cells of the glass alone, which PET-MAD quenched and r²SCAN relaxed. They are from PBE0 with 1/ε∞ of exact exchange, in one snapshot of PET-MAD's zero-point and 300 K vibrations. The sheet is cut from the 2H crystal, as r²SCAN+rVV10 relaxes that. Its edges are the free sheet's in HSE06, each moved as spin–orbit coupling moves r²SCAN's. The code is our DFT code, but for the crystal, the spin–orbit shifts and the glass's ε∞, which are VASP's.", "check_against_measurements": {"summary": "This method failed its check, against 20 barriers for holes by photoemission on MoS₂ and WS₂ of one or more layers. A change of insulator was 1.31 eV off (root mean square), where 0.5 was allowed and predicting no change gives 1.28. The values were 1.0 eV off, and the worst, one each of TiO₂ and ZnO, 2.5 eV. Three changes of channel on silica were 0.95 eV off, against 0.57. Six conduction edges by internal photoemission were from 0.4 eV too low to 1.4 eV too high. These figures are from before hydrogen was tethered to the anions in the melt. The channel's gap, which the barrier for electrons subtracts, is unchecked, as are the density, the permittivity and the bonds.", "properties": {}}, "caveats": ["The barriers rest on the dipoles of the film's faces, which the potential and the assumed amount of hydrogen set, and the standard errors leave that out. The potential feels no long-range field, and nothing keeps a film unpolarised. So a stack's barriers are for the film's middle, between faces whose own can differ by 2 eV. An insulator that is grown on a sheet may meet it quite differently, and its screening of the sheet's gap isn't included.", "A stack has a gap if r²SCAN gives it over 0.3 eV at its one k-point. The others are averaged in, and the mean is unsound if they are the majority.", "By our own rule, a cell is partly crystallised if its cations' strongest Bragg peak is over half a perfect crystal's. Glassy ones have 0.15 to 0.4 of it, and some lie between.", "The hybrid's gaps of these glasses can miss those of real films by about 2 eV either way. Silica's is 9.9 eV against a measured 8.9 (Afanas'ev and Stesmans, 2000).", "The quick quench leaves defects in some films, such as molecules of water, or silicon with under four anions."], "against_photoemission": "This very pair wasn't compared. In the check's Hf₀.₆₄Al₀.₃₆O₁.₈₂ on multilayer MoS₂, the barrier for holes is 0.34 eV below one group's measured value. In the check's HfO₂ on multilayer MoS₂, the barrier for holes is 0.19 eV above the median of 2 series of measurements (whose values span 0.2 eV). Nitrogen moves the valence edge, and this design may miss by another amount.", "this_stack": {"electron_barrier_ev": 1.397, "hole_barrier_ev": 0.541, "r2scan_gap_at_one_k_point_ev": 1.897}, "mean_of_all_stacks": {"electron_barrier_ev": 1.142, "hole_barrier_ev": 0.796, "percent_with_a_gap": 100.0}, "partly_crystallised": false, "strongest_bragg_peak_of_the_cations": 0.235, "closest_pair_across_without_hydrogen": {"atoms": "S–O", "angstrom": 2.89}, "hydrogens_on_no_anion": 0, "oxygens_with_two_or_more_hydrogens": 0, "quench_ps": 14.4, "structure_from_learned_potential": {"lattice_angstrom": [[11.0, 0.0, 0.0], [-5.5, 9.526, 0.0], [0.0, 0.0, 23.844]], "sites_fractional": [["Mo", 0.1937, 0.6739, 0.0572], ["S", 0.8641, 0.3441, 0.9922], ["S", 0.86, 0.3401, 0.1224], ["Mo", 0.3601, 0.0064, 0.0565], ["S", 0.026, 0.6751, 0.9933], ["S", 0.0275, 0.6743, 0.123], ["Mo", 0.1944, 0.1737, 0.0572], ["S", 0.8619, 0.8405, 0.9915], ["S", 0.8592, 0.8407, 0.122], ["Mo", 0.3615, 0.5063, 0.0568], ["S", 0.0294, 0.1752, 0.9918], ["S", 0.0272, 0.1729, 0.1223], ["Mo", 0.526, 0.8388, 0.0549], ["S", 0.1945, 0.5058, 0.993], ["S", 0.1951, 0.5076, 0.1224], ["Mo", 0.5266, 0.3399, 0.0569], ["S", 0.1929, 0.0064, 0.992], ["S", 0.1949, 0.0075, 0.1226], ["Mo", 0.6937, 0.6737, 0.0564], ["S", 0.3605, 0.3394, 0.9916], ["S", 0.361, 0.3405, 0.1223], ["Mo", 0.863, 0.0075, 0.0562], ["S", 0.5268, 0.6716, 0.9904], ["S", 0.5276, 0.674, 0.121], ["Mo", 0.6947, 0.1757, 0.0558], ["S", 0.3583, 0.8395, 0.9907], ["S", 0.3613, 0.8409, 0.1211], ["Mo", 0.8607, 0.5077, 0.0577], ["S", 0.526, 0.1738, 0.9913], ["S", 0.5276, 0.1734, 0.1216], ["Mo", 0.0268, 0.8408, 0.0578], ["S", 0.694, 0.5064, 0.9918], ["S", 0.6929, 0.5075, 0.1221], ["Mo", 0.0278, 0.3402, 0.0576], ["S", 0.6971, 0.0093, 0.9904], ["S", 0.6942, 0.0074, 0.1198], ["Ti", 0.1038, 0.2316, 0.5038], ["Hf", 0.1205, 0.5227, 0.7924], ["O", 0.3266, 0.6819, 0.7873], ["O", 0.4734, 0.1481, 0.3421], ["Hf", 0.7991, 0.5131, 0.6553], ["O", 0.2392, 0.8053, 0.6667], ["Hf", 0.9543, 0.9875, 0.5899], ["Hf", 0.2094, 0.1351, 0.6754], ["N", 0.6754, 0.0924, 0.7854], ["O", 0.5074, 0.5594, 0.5543], ["O", 0.7852, 0.3306, 0.4328], ["N", 0.8788, 0.6499, 0.4159], ["Ti", 0.535, 0.7919, 0.2979], ["Hf", 0.4707, 0.8919, 0.7965], ["O", 0.8221, 0.7964, 0.5531], ["Hf", 0.0658, 0.854, 0.4053], ["O", 0.0516, 0.9181, 0.646], ["O", 0.9182, 0.0818, 0.8533], ["Ti", 0.4811, 0.1572, 0.6322], ["O", 0.9125, 0.6077, 0.5854], ["O", 0.6846, 0.4952, 0.5069], ["O", 0.6061, 0.3496, 0.6469], ["N", 0.2164, 0.6527, 0.5559], ["O", 0.6422, 0.0975, 0.4965], ["Hf", 0.6287, 0.729, 0.5993], ["N", 0.8998, 0.1116, 0.5317], ["Ti", 0.2177, 0.752, 0.4923], ["N", 0.3369, 0.4915, 0.4103], ["O", 0.504, 0.2749, 0.8004], ["O", 0.5362, 0.8501, 0.7219], ["O", 0.9075, 0.6843, 0.7073], ["O", 0.9077, 0.419, 0.7858], ["Ti", 0.3281, 0.4644, 0.5985], ["Ti", 0.4051, 0.2308, 0.3873], ["O", 0.2686, 0.2502, 0.7522], ["O", 0.8178, 0.7045, 0.8033], ["Hf", 0.3639, 0.8101, 0.6052], ["O", 0.7587, 0.9416, 0.6285], ["Ti", 0.1017, 0.823, 0.7021], ["Hf", 0.8764, 0.671, 0.5095], ["Hf", 0.6978, 0.292, 0.8108], ["O", 0.4445, 0.2684, 0.4676], ["O", 0.7248, 0.9697, 0.4209], ["O", 0.2862, 0.3658, 0.524], ["O", 0.2055, 0.1208, 0.8474], ["Hf", 0.9704, 0.5182, 0.4112], ["O", 0.2983, 0.0876, 0.6096], ["O", 0.5002, 0.1954, 0.5534], ["Ti", 0.0158, 0.3112, 0.6737], ["N", 0.5618, 0.4568, 0.3918], ["N", 0.3549, 0.37, 0.6539], ["O", 0.162, 0.9847, 0.7419], ["O", 0.0006, 0.5689, 0.4933], ["O", 0.4119, 0.1544, 0.7045], ["N", 0.4401, 0.8519, 0.3467], ["O", 0.1263, 0.0822, 0.5387], ["O", 0.3722, 0.6011, 0.3067], ["O", 0.5612, 0.8778, 0.8642], ["N", 0.1083, 0.6038, 0.8793], ["O", 0.7934, 0.4923, 0.8547], ["O", 0.9529, 0.4552, 0.6557], ["Hf", 0.0155, 0.4894, 0.5718], ["O", 0.7171, 0.4564, 0.7404], ["O", 0.5015, 0.8164, 0.2258], ["O", 0.715, 0.2226, 0.8841], ["N", 0.2885, 0.031, 0.4209], ["O", 0.1171, 0.3876, 0.6022], ["O", 0.3094, 0.2927, 0.3395], ["O", 0.8175, 0.1874, 0.6551], ["O", 0.6196, 0.6762, 0.3287], ["N", 0.0923, 0.477, 0.3594], ["Ti", 0.71, 0.6554, 0.3919], ["O", 0.0832, 0.6957, 0.7724], ["O", 0.9027, 0.1896, 0.3772], ["Hf", 0.2888, 0.6458, 0.3789], ["Hf", 0.4754, 0.4788, 0.4743], ["Ti", 0.8904, 0.5958, 0.784], ["O", 0.9653, 0.1921, 0.7405], ["Hf", 0.6567, 0.303, 0.5003], ["Hf", 0.302, 0.0775, 0.5149], ["Ti", 0.3554, 0.9601, 0.3606], ["N", 0.5351, 0.5752, 0.7488], ["O", 0.3862, 0.752, 0.458], ["Hf", 0.3964, 0.6236, 0.718], ["Hf", 0.829, 0.172, 0.4556], ["O", 0.5345, 0.0215, 0.6246], ["Ti", 0.8498, 0.0073, 0.3517], ["O", 0.8073, 0.3143, 0.5542], ["O", 0.0828, 0.8427, 0.4922], ["N", 0.1725, 0.8972, 0.318], ["O", 0.5854, 0.8624, 0.546], ["O", 0.1444, 0.3833, 0.836], ["Hf", 0.0904, 0.1986, 0.8098], ["Ti", 0.7313, 0.7038, 0.7372], ["O", 0.0481, 0.1562, 0.646], ["Hf", 0.7518, 0.0313, 0.7162], ["Hf", 0.7353, 0.0596, 0.868], ["Hf", 0.725, 0.0862, 0.5767], ["Hf", 0.4947, 0.3764, 0.7226], ["Hf", 0.1217, 0.3106, 0.3777], ["O", 0.0377, 0.3416, 0.4647], ["O", 0.7243, 0.9442, 0.2989], ["Ti", 0.5806, 0.8357, 0.4674], ["N", 0.625, 0.6959, 0.4529], ["O", 0.6979, 0.6393, 0.6547], ["O", 0.3353, 0.9166, 0.5336], ["O", 0.1736, 0.4677, 0.7171], ["O", 0.7987, 0.8882, 0.7373], ["Ti", 0.4367, 0.4914, 0.346], ["Ti", 0.3153, 0.1114, 0.7961], ["O", 0.9022, 0.8797, 0.3743], ["O", 0.0376, 0.1441, 0.3151], ["O", 0.3563, 0.9761, 0.8148], ["N", 0.4232, 0.6649, 0.6328], ["N", 0.164, 0.7315, 0.407], ["O", 0.1304, 0.1752, 0.4368], ["H", 0.5742, 0.8907, 0.2037], ["H", 0.1733, 0.9726, 0.2931], ["H", 0.0991, 0.1271, 0.2922], ["H", 0.1436, 0.8115, 0.2933], ["H", 0.7384, 0.5297, 0.8705], ["H", 0.159, 0.5765, 0.908], ["H", 0.0062, 0.5573, 0.8922], ["H", 0.1479, 0.7091, 0.8818]]}, "structure_after_r2scan": {"lattice_angstrom": [[11.0, 0.0, 0.0], [-5.5, 9.526, 0.0], [0.0, 0.0, 23.844]], "sites_fractional": [["Mo", 0.2158, 0.7057, 0.0566], ["S", 0.8841, 0.3739, 0.9906], ["S", 0.8812, 0.3711, 0.1218], ["Mo", 0.3824, 0.0389, 0.0556], ["S", 0.0484, 0.707, 0.9921], ["S", 0.0491, 0.7058, 0.1222], ["Mo", 0.216, 0.2057, 0.0563], ["S", 0.8838, 0.8726, 0.9903], ["S", 0.8818, 0.8724, 0.1218], ["Mo", 0.3836, 0.5384, 0.0563], ["S", 0.0501, 0.2064, 0.9907], ["S", 0.0489, 0.2047, 0.1219], ["Mo", 0.5478, 0.8702, 0.055], ["S", 0.2164, 0.5377, 0.992], ["S", 0.2167, 0.539, 0.1222], ["Mo", 0.5489, 0.3718, 0.056], ["S", 0.2153, 0.0389, 0.9905], ["S", 0.217, 0.0396, 0.1219], ["Mo", 0.7163, 0.7058, 0.0556], ["S", 0.3824, 0.3716, 0.9905], ["S", 0.383, 0.3719, 0.1218], ["Mo", 0.8836, 0.0388, 0.0558], ["S", 0.5488, 0.7037, 0.9898], ["S", 0.5504, 0.7053, 0.1206], ["Mo", 0.7159, 0.2065, 0.0552], ["S", 0.3807, 0.871, 0.9899], ["S", 0.3829, 0.8729, 0.1208], ["Mo", 0.8823, 0.5386, 0.0566], ["S", 0.5484, 0.2059, 0.9901], ["S", 0.5495, 0.2052, 0.1212], ["Mo", 0.0492, 0.8732, 0.0568], ["S", 0.7162, 0.5386, 0.9905], ["S", 0.7152, 0.539, 0.1216], ["Mo", 0.0487, 0.3716, 0.0568], ["S", 0.7167, 0.0385, 0.9901], ["S", 0.7149, 0.0382, 0.1203], ["Ti", 0.0962, 0.2342, 0.5145], ["Hf", 0.1204, 0.5125, 0.7932], ["O", 0.3262, 0.6707, 0.7885], ["O", 0.4571, 0.1192, 0.3471], ["Hf", 0.7965, 0.4932, 0.6506], ["O", 0.2361, 0.798, 0.6645], ["Hf", 0.9438, 0.975, 0.5913], ["Hf", 0.1991, 0.12, 0.6775], ["N", 0.6735, 0.0815, 0.7868], ["O", 0.5008, 0.5542, 0.5532], ["O", 0.7867, 0.3266, 0.4352], ["N", 0.8693, 0.6464, 0.4156], ["Ti", 0.5226, 0.777, 0.297], ["Hf", 0.4691, 0.8804, 0.798], ["O", 0.8127, 0.7857, 0.5538], ["Hf", 0.0513, 0.8498, 0.4045], ["O", 0.0448, 0.9066, 0.6472], ["O", 0.9167, 0.073, 0.8553], ["Ti", 0.4702, 0.1476, 0.6313], ["O", 0.9074, 0.5923, 0.582], ["O", 0.676, 0.4837, 0.5068], ["O", 0.5966, 0.3384, 0.6462], ["N", 0.2083, 0.6445, 0.5535], ["O", 0.6426, 0.0909, 0.4963], ["Hf", 0.6227, 0.7189, 0.5999], ["N", 0.8872, 0.0983, 0.5363], ["Ti", 0.2063, 0.7473, 0.4918], ["N", 0.3317, 0.4766, 0.4112], ["O", 0.4993, 0.2619, 0.8004], ["O", 0.5364, 0.8396, 0.7234], ["O", 0.9022, 0.6632, 0.7038], ["O", 0.9072, 0.4093, 0.7889], ["Ti", 0.3264, 0.4519, 0.5994], ["Ti", 0.3856, 0.2036, 0.3877], ["O", 0.2611, 0.236, 0.7536], ["O", 0.8172, 0.6921, 0.7994], ["Hf", 0.3593, 0.7986, 0.6027], ["O", 0.7479, 0.9302, 0.6297], ["Ti", 0.0969, 0.8084, 0.7013], ["Hf", 0.8672, 0.6622, 0.5097], ["Hf", 0.6943, 0.2811, 0.8109], ["O", 0.4445, 0.2571, 0.465], ["O", 0.7205, 0.9652, 0.4222], ["O", 0.2908, 0.342, 0.5266], ["O", 0.2015, 0.1089, 0.8481], ["Hf", 0.9564, 0.5144, 0.41], ["O", 0.2877, 0.086, 0.6088], ["O", 0.4894, 0.1817, 0.5527], ["Ti", 0.0123, 0.3024, 0.6736], ["N", 0.5641, 0.4583, 0.392], ["N", 0.3507, 0.3613, 0.6565], ["O", 0.1564, 0.9691, 0.7427], ["O", 0.9973, 0.5686, 0.4899], ["O", 0.4027, 0.142, 0.7044], ["N", 0.4268, 0.8371, 0.345], ["O", 0.1097, 0.0702, 0.5381], ["O", 0.36, 0.5867, 0.3081], ["O", 0.5585, 0.8711, 0.8671], ["N", 0.1214, 0.6218, 0.8762], ["O", 0.7842, 0.4838, 0.8527], ["O", 0.9543, 0.4406, 0.6521], ["Hf", 0.0101, 0.467, 0.5635], ["O", 0.7148, 0.4351, 0.7383], ["O", 0.4911, 0.8032, 0.2239], ["O", 0.7149, 0.216, 0.8848], ["N", 0.2575, 0.03, 0.4213], ["O", 0.1168, 0.3722, 0.5992], ["O", 0.3005, 0.2799, 0.3383], ["O", 0.8125, 0.1762, 0.6573], ["O", 0.6095, 0.6683, 0.3272], ["N", 0.0861, 0.4647, 0.3673], ["Ti", 0.7038, 0.6562, 0.3914], ["O", 0.0792, 0.6813, 0.7688], ["O", 0.901, 0.1884, 0.3781], ["Hf", 0.2828, 0.6315, 0.3806], ["Hf", 0.4733, 0.4687, 0.4743], ["Ti", 0.8859, 0.5795, 0.7807], ["O", 0.9641, 0.1853, 0.7416], ["Hf", 0.6467, 0.2907, 0.4997], ["Hf", 0.2905, 0.0744, 0.5157], ["Ti", 0.3311, 0.9278, 0.3636], ["N", 0.5375, 0.5662, 0.747], ["O", 0.3805, 0.7476, 0.4573], ["Hf", 0.3953, 0.6135, 0.7182], ["Hf", 0.8327, 0.1677, 0.4583], ["O", 0.5233, 0.0118, 0.6255], ["Ti", 0.8345, 0.0015, 0.3528], ["O", 0.7848, 0.3048, 0.5607], ["O", 0.0706, 0.8332, 0.4914], ["N", 0.1593, 0.8873, 0.3165], ["O", 0.5698, 0.8522, 0.5484], ["O", 0.1428, 0.3746, 0.8382], ["Hf", 0.0881, 0.1899, 0.8112], ["Ti", 0.7333, 0.6945, 0.7331], ["O", 0.0415, 0.1445, 0.6471], ["Hf", 0.7501, 0.0193, 0.7166], ["Hf", 0.7337, 0.0525, 0.8685], ["Hf", 0.7149, 0.0779, 0.579], ["Hf", 0.4931, 0.3652, 0.723], ["Hf", 0.1206, 0.2967, 0.3717], ["O", 0.0179, 0.3475, 0.4918], ["O", 0.7061, 0.9388, 0.3004], ["Ti", 0.5739, 0.8314, 0.4692], ["N", 0.6193, 0.6927, 0.4542], ["O", 0.6961, 0.6264, 0.6521], ["O", 0.323, 0.9109, 0.5321], ["O", 0.1702, 0.4592, 0.7177], ["O", 0.8056, 0.8803, 0.7344], ["Ti", 0.4342, 0.4792, 0.3471], ["Ti", 0.3104, 0.0982, 0.7965], ["O", 0.8864, 0.8722, 0.3733], ["O", 0.0253, 0.1245, 0.3142], ["O", 0.3513, 0.9616, 0.815], ["N", 0.4162, 0.6533, 0.6331], ["N", 0.1647, 0.7377, 0.4035], ["O", 0.0963, 0.1868, 0.4417], ["H", 0.56, 0.8943, 0.2098], ["H", 0.1734, 0.9624, 0.288], ["H", 0.0819, 0.089, 0.2987], ["H", 0.1224, 0.7965, 0.2945], ["H", 0.7296, 0.5255, 0.8648], ["H", 0.1802, 0.6087, 0.906], ["H", 0.0229, 0.5822, 0.8924], ["H", 0.161, 0.7266, 0.8703]]}, "definitions": "The barrier for holes is the channel's valence edge less the insulator's, and that for electrons is the insulator's conduction edge less the channel's. By our own rule, the glass's valence edge passes over one filled level for every 20 anions, which in oxides usually puts it 0.2 to 0.7 eV under the highest, and with nitrogen can put it further. Its conduction edge passes over up to as many empty levels that are spread over fewer than ten atoms.", "run_times": ["r²SCAN and HSE06 on the channel in our DFT code, 2 runs (3 to 12 atoms): 8 to 30 s each on 16 vCPUs (AMD EPYC, Intel Xeon).", "melt, quench and vibrations of the glass with PET-MAD, 6 runs (104 atoms): 2,170 to 2,314 s each on 4 vCPUs (AMD EPYC).", "r²SCAN relaxation of the glass in our DFT code, 6 runs (104 atoms): 270 to 651 s each on 16 vCPUs (AMD EPYC, Intel Xeon).", "levels of the glass in our DFT code, once with HSE06 and twice with dielectric-dependent PBE0, 6 runs (104 atoms): 491 to 787 s each on 16 vCPUs (AMD EPYC).", "melt and quench of the film with PET-MAD, 16 runs (124 atoms): 1,857 to 2,975 s each on 4 vCPUs (AMD EPYC).", "relaxation of the sheet on the film with PET-MAD and D3, 16 runs (160 atoms): 439 to 855 s each on 4 vCPUs (AMD EPYC).", "r²SCAN+rVV10 relaxation of the stack in our DFT code, 16 runs (160 atoms): 104 to 198 s each on 16 vCPUs (AMD EPYC, Intel Xeon)."]}